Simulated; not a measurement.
{"formula": "NbFeIrPt", "space_group": "I-4m2", "property": "electric field gradients and quadrupole couplings", "method": {"name": "r²SCAN", "program": "our DFT code", "known_error": "In our tests on 74 crystals, none a known magnet or with a U, 83 quadrupole couplings lay typically 10% from the measured ones, but small ones can be far off, and in four salts with nearly degenerate d orbitals Fe's Mössbauer splittings were mostly 1.6 to 3 times too large."}, "notes": ["The gradients are for atoms at rest. Vzz is the tensor's principal value of largest size. A coupling is the size of eQVzz/h, for the isotope's tabulated quadrupole moment Q (Stone, IAEA, INDC(NDS)-0833, 2021). The gradients are calculated with harder PAW data than usual, which can change the gradients at elements other than Ir by about a tenth.", "Spin–orbit coupling is left out, which can move the gradients at and beside Ir and Pt. In our tests it moved some heavy elements' by next to nothing, and Bi's in Bi₂Se₃ by over half.", "The gradient at Pt is what is left of large parts that cancel. In our repeats of gradients over 0.3 × 10²¹ V/m² that passed our other checks, our DFT code's and VASP's sizes differed by over a quarter at 3 of 36 sites of Pd and 12 of 55 of Pt.", "The gradient at Ir is less sure than the known error says. In our repeats of gradients over 0.3 × 10²¹ V/m² that passed our other checks, our DFT code's and VASP's sizes differed by over a quarter at 17 of 48 sites of Ni and 12 of 44 of Ir, against 4% of all others.", "The gradients are those of the magnetic state, whose order, uneven filling of the orbitals or slight distortion can give a site a gradient or an asymmetry that the structure's symmetry forbids. Where it makes a site's atoms differ, the largest is given. An NQR line leaves out the hyperfine field of that order, which would split it.", "The remaining notes are on the crystal's structure and ground state.", "r²SCAN puts the magnetic metals Cr, Fe and Co too low in energy beside many of their compounds, so one that has been made can seem unstable, most of all where that element is among its competing phases.", "r²SCAN can give a metal moments that are too large, or that the real one lacks, and can choose the wrong order."], "caution": "Some of these results are doubtful; see the notes after them.", "structure": {"cell": {"a": 3.926, "c": 7.665}, "sites": [["Nb", "2a", 0, 0, 0], ["Fe", "2b", 0, 0, 0.5], ["Ir", "2c", 0, 0.5, 0.25], ["Pt", "2d", 0, 0.5, 0.75]], "relaxed_in": "r²SCAN", "starting_structure": "a calculated one from the Alexandria database"}, "values": {"sites": {"Nb": {"Vzz_1e21_V_per_m2": -1.05, "asymmetry": 0.0, "isotope": "93Nb", "quadrupole_coupling_size_MHz": 8.12, "highest_NQR_line_MHz": 1.35}, "Fe": {"Vzz_1e21_V_per_m2": 5.28, "asymmetry": 0.0}}}, "ground_state": {"method": "r²SCAN", "program": "our DFT code", "energy_above_hull_meV_per_atom": 9, "magnetic_order": "ferromagnetic"}, "notes_on_the_results": {"notes": ["At Ir, a coarser mesh of k-points changes the gradient by 5%.", "By Löwdin's projections, Ir's d orbitals hold 8.01 electrons, and dxy + dx²−y² − (dxz + dyz)/2 − dz² is −0.01, with z along the axis of Vzz. These counts move charge from anions to cations, so they compare only between sites with like neighbours, and to about 0.03 electron. A positive imbalance makes Vzz more positive, but uneven p orbitals, which aren't counted, often outweigh it.", "At Nb, Fe and Pt, a coarser mesh of k-points may change the gradient by up to a quarter, or by 0.04 × 10²¹ V/m² where it is small."]}, "run_times": {"this_property": ["Our DFT code, r²SCAN single point with electric field gradients, 2 runs (4 atoms, spin-polarised, 800 eV cutoff): 1.7 min (6,615 k-points) and 3.6 min (18,000 k-points) on 16 vCPUs (AMD EPYC).", "Our DFT code, r²SCAN single point (4 atoms, 3,456 k-points, spin-polarised): 2.1 min on 4 vCPUs (AMD EPYC).", "Together these used 93 vCPU-minutes."]}}